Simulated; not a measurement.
{"formula": "KNO2", "space_group": "P2_1/c", "property": "phonon spectrum", "method": {"name": "harmonic phonons by finite displacements in r²SCAN", "program": "The DFT code for the forces and phonopy 4.13 for the interpolation, with our own scripts for the force constants and sums", "known_error": "In our tests of r²SCAN on insulators without moments, the highest optical frequency at Γ, without any longitudinal shift, was typically 1.3% from the measured one (91 crystals) and the entropy at 298 K 1.2% (62), with nine in ten within about 6 and 4%, but one soft polar mode was 30% too low."}, "notes": ["The force constants are from frozen waves at 8 distinct wavevectors, on a superlattice that is at least 8 Å across.", "The LO–TO splitting is from Born charges and ε∞ found by perturbation theory with r²SCAN.", "The sums over the modes are given whether or not the crystal survives to each temperature, and leave out anharmonicity and thermal expansion.", "An instability between the calculated wavevectors could be missed, as could a weak one to a uniform strain.", "The Debye temperature is that of a Debye spectrum with the same mean frequency, and can lie far from the usual one, which rests on the sound waves.", "The dispersion's lines are in the reciprocal axes of the conventional cell, and run from Γ up to the wave that doubles the primitive cell. A point with * is interpolated, which is least sure for the lowest branches, and can make a real mode imaginary. At ζ = 0 the longitudinal modes have their shift for that direction. On a superlattice under 10 Å across, a low mode with * can be off by half or more, as one was in our test of HfVGe.", "Wavevectors q are in the reciprocal axes of the conventional cell.", "The remaining notes are on the crystal's structure and ground state.", "The gap in r²SCAN is typically 20 to 30% too narrow, by our tests."], "caution": "Some of these results are doubtful; see the notes after them.", "values": {"has_imaginary_modes": null, "highest_frequency_cm-1": 1360, "optical_frequencies_at_gamma_cm-1": [50, 51, 52, 60, 66, 73, 74, 77, 87, 88, 111, 115, 119, 122, 125, 126, 128, 132, 139, 145, 149, 158, 158, 159, 161, 163, 167, 171, 176, 185, 185, 195, 203, 822, 822, 823, 823, 1254, 1265, 1273, 1298, 1354, 1357, 1357, 1358], "frequencies_at_zone_boundary_cm-1": {"q = (1/2, 0, 0)": [19, 54, 56, 57, 69, 71, 74, 74, 78, 84, 98, 99, 103, 109, 111, 113, 117, 124, 126, 132, 137, 140, 142, 146, 152, 152, 155, 156, 161, 167, 168, 171, 177, 183, 188, 199, 822, 822, 823, 823, 1269, 1270, 1275, 1316, 1356, 1356, 1357, 1358], "q = (0, 1/2, 0)": [28, 28, 46, 46, 60, 60, 66, 66, 71, 71, 77, 77, 93, 93, 101, 101, 127, 127, 133, 133, 140, 140, 150, 150, 155, 155, 158, 158, 171, 171, 182, 182, 186, 186, 214, 214, 822, 822, 823, 823, 1263, 1263, 1298, 1298, 1357, 1357, 1358, 1358], "q = (0, 0, 1/2)": [33, 33, 35, 35, 65, 65, 66, 66, 73, 73, 86, 86, 98, 98, 109, 109, 126, 126, 132, 132, 142, 142, 147, 147, 150, 150, 164, 164, 168, 168, 180, 180, 198, 198, 202, 202, 822, 822, 823, 823, 1260, 1260, 1317, 1317, 1356, 1356, 1358, 1358], "q = (1/2, 1/2, 0)": [36, 36, 54, 54, 64, 64, 77, 77, 89, 89, 99, 99, 106, 106, 114, 114, 117, 117, 128, 128, 142, 142, 145, 145, 150, 150, 158, 158, 163, 163, 171, 171, 177, 177, 191, 191, 822, 822, 823, 823, 1266, 1266, 1299, 1299, 1356, 1356, 1357, 1357], "q = (0, 1/2, 1/2)": [39, 39, 50, 50, 65, 65, 69, 69, 77, 77, 78, 78, 102, 102, 105, 105, 117, 117, 122, 122, 141, 141, 148, 148, 158, 158, 164, 164, 169, 169, 179, 179, 194, 194, 210, 210, 823, 823, 823, 823, 1263, 1263, 1313, 1313, 1356, 1356, 1358, 1358], "q = (1/2, 0, 1/2)": [40, 40, 48, 48, 57, 57, 68, 68, 86, 86, 99, 99, 104, 104, 107, 107, 119, 119, 126, 126, 137, 137, 145, 145, 148, 148, 153, 153, 171, 171, 179, 179, 180, 180, 196, 196, 822, 822, 823, 823, 1266, 1266, 1285, 1285, 1355, 1355, 1357, 1357], "q = (1/2, 1/2, 1/2)": [40, 40, 56, 56, 66, 66, 67, 67, 74, 74, 89, 89, 101, 101, 114, 114, 126, 126, 128, 128, 141, 141, 141, 141, 149, 149, 151, 151, 173, 173, 174, 174, 186, 186, 190, 190, 822, 822, 823, 823, 1273, 1273, 1279, 1279, 1356, 1356, 1357, 1357]}, "dispersion_cm-1": {"(ζ, 0, 0)": {"ζ = 0": [0, 0, 0, 50, 51, 52, 66, 73, 74, 74, 77, 87, 88, 111, 116, 119, 122, 125, 126, 128, 134, 139, 145, 149, 158, 158, 159, 161, 167, 167, 171, 179, 185, 195, 203, 222, 822, 823, 823, 823, 1254, 1265, 1298, 1335, 1354, 1357, 1358, 1358], "ζ = 1/4*": [14, 32, 49, 53, 58, 66, 69, 78, 78, 81, 84, 91, 98, 101, 105, 114, 116, 122, 134, 134, 136, 142, 146, 147, 150, 154, 155, 160, 166, 168, 172, 173, 178, 188, 200, 209, 822, 822, 823, 824, 1264, 1267, 1285, 1326, 1355, 1357, 1357, 1358], "ζ = 1/2": [19, 54, 56, 57, 69, 71, 74, 74, 78, 84, 98, 99, 103, 109, 111, 113, 117, 124, 126, 132, 137, 140, 142, 146, 152, 152, 155, 156, 161, 167, 168, 171, 177, 183, 188, 199, 822, 822, 823, 823, 1269, 1270, 1275, 1316, 1356, 1356, 1357, 1358]}, "(0, ζ, 0)": {"ζ = 0": [0, 0, 0, 50, 51, 52, 60, 66, 73, 74, 77, 87, 88, 111, 115, 119, 122, 126, 127, 128, 132, 139, 145, 154, 158, 158, 161, 163, 165, 171, 176, 185, 185, 188, 195, 226, 822, 823, 823, 823, 1254, 1273, 1298, 1298, 1357, 1357, 1358, 1358], "ζ = 1/4*": [14, 24, 31, 46, 54, 59, 62, 63, 71, 73, 82, 84, 89, 96, 111, 112, 122, 130, 130, 131, 137, 139, 144, 155, 156, 157, 158, 161, 168, 172, 178, 184, 185, 187, 202, 222, 822, 823, 823, 823, 1256, 1270, 1298, 1298, 1357, 1357, 1358, 1358], "ζ = 1/2": [28, 28, 46, 46, 60, 60, 66, 66, 71, 71, 77, 77, 93, 93, 101, 101, 127, 127, 133, 133, 140, 140, 150, 150, 155, 155, 158, 158, 171, 171, 182, 182, 186, 186, 214, 214, 822, 822, 823, 823, 1263, 1263, 1298, 1298, 1357, 1357, 1358, 1358]}, "(0, 0, ζ)": {"ζ = 0": [0, 0, 0, 50, 51, 52, 63, 66, 73, 74, 77, 87, 88, 111, 115, 119, 122, 125, 126, 128, 139, 145, 149, 152, 158, 158, 159, 161, 163, 167, 171, 176, 185, 195, 203, 223, 822, 823, 823, 823, 1254, 1265, 1298, 1328, 1354, 1357, 1357, 1358], "ζ = 1/4*": [16, 18, 38, 47, 53, 63, 64, 65, 71, 75, 77, 89, 90, 107, 110, 117, 125, 127, 128, 132, 135, 138, 151, 153, 153, 153, 162, 165, 168, 168, 174, 176, 193, 193, 203, 216, 822, 822, 823, 823, 1256, 1263, 1305, 1325, 1355, 1357, 1357, 1358], "ζ = 1/2": [33, 33, 35, 35, 65, 65, 66, 66, 73, 73, 86, 86, 98, 98, 109, 109, 126, 126, 132, 132, 142, 142, 147, 147, 150, 150, 164, 164, 168, 168, 180, 180, 198, 198, 202, 202, 822, 822, 823, 823, 1260, 1260, 1317, 1317, 1356, 1356, 1358, 1358]}}, "density_of_states": {"bin_width_cm-1": 100, "percent_of_modes": [27, 46, 2, 0, 0, 0, 0, 0, 8, 0, 0, 0, 7, 10]}, "mean_frequency_cm-1": 379, "mean_frequency_by_element_cm-1": {"K": 118, "N": 620, "O": 388}, "debye_temperature_of_the_mean_frequency_K": 726, "widest_gap_cm-1": 595, "branch_groups": [{"branches": 36, "range_cm-1": [0, 226], "kinetic_energy_percent": {"O": 48, "K": 33, "N": 19}}, {"branches": 4, "range_cm-1": [821, 825], "kinetic_energy_percent": {"O": 82, "N": 18}}, {"branches": 8, "range_cm-1": [1254, 1360], "kinetic_energy_percent": {"N": 57, "O": 43}}], "zero_point_energy_meV_per_atom": 70.4, "vibrational_free_energy_meV_per_atom": {"50 K": 70, "100 K": 65, "200 K": 45, "298 K": 17, "600 K": -107, "1000 K": -323}, "vibrational_entropy_J_per_K_mol_atoms": {"50 K": 5.0, "100 K": 13.0, "200 K": 24.2, "298 K": 31.5, "600 K": 45.9, "1000 K": 57.6}, "isochoric_heat_capacity_J_per_K_mol_atoms": {"50 K": 8.2, "100 K": 14.4, "200 K": 17.7, "298 K": 19.0, "600 K": 22.0, "1000 K": 23.6}, "isochoric_specific_heat_at_298_K_J_per_g_K": 0.895, "mean_on_site_force_constant_N_per_m": {"K": 38, "N": 586, "O": 335}, "rms_displacement_along_one_axis_at_298_K_Å": null, "rms_displacement_along_one_axis_at_0_K_Å": null, "rms_displacement_by_axis_at_298_K_Å": null}, "measured": ["Measured on KNO2 (rhombic): heat capacity 25.67 cal/(mol K) (298 K).", "Measured on KNO2 (rhombohedral, R-3m): standard entropy 152 J/(mol K) (298 K).", "Measured on KNO2 (rhombic): standard entropy 36.35 cal/(mol K), or 38.02 J/(K·mol of atoms) (298 K).", "Measured on KNO2 (rhombic): standard entropy 36.35 cal/(mol K) (298 K)."], "structure": {"cell": {"a": 4.384, "b": 9.725, "c": 6.925, "beta": 107.47}, "sites": [["K", "4e", 0.0842, 0.1384, 0.285], ["N", "4e", 0.4275, 0.5909, 0.6806], ["O", "4e", 0.2965, 0.0888, 0.6953], ["O", "4e", 0.3461, 0.7029, 0.5892]], "relaxed_in": "r²SCAN", "starting_structure": "a calculated one from the Materials Project"}, "ground_state": {"method": "r²SCAN", "program": "dft", "energy_above_hull_meV_per_atom": 16, "magnetic_order": "none"}, "notes_on_the_results": {"notes": ["The optical frequencies at Γ are without the shift of the longitudinal modes, which takes none above the highest.", "The zone's boundary is listed only where a wave doubles the cell. The softest mode there has 58% of its kinetic energy on O, 22% on N and 20% on K. O moves furthest.", "A mode at Γ or on the zone's boundary is too soft, beside the calculation's noise, to be sure of its frequency or that it's real, so the displacements are unsettled and may be far off, and the sums at 50 to 200 K are less sure than the rest."]}, "run_times": {"this_property": ["r²SCAN single point, 25 runs (16 atoms, 48 k-points): 13 to 16 s each on 4 vCPUs (AMD EPYC), summing to 6.2 min.", "r²SCAN single point, 84 runs (32 atoms, 24 k-points): 8 to 15 s each on 16 vCPUs (AMD EPYC), summing to 16 min.", "r²SCAN DFPT permittivity and Born charges with their ground state (16 atoms, 40 k-points, further k-points of its own for the field's response): 12 s on 16 vCPUs (AMD EPYC).", "phonopy, phonon spectrum and thermal properties from given force constants (16 atoms): 4 s on 4 vCPUs (AMD EPYC).", "phonopy, phonon density of states from given force constants (16 atoms): 3 s on 4 vCPUs (AMD EPYC).", "phonopy, phonon dispersion from given force constants (16 atoms): 2 s on 4 vCPUs (AMD EPYC).", "Together these used 4.7 vCPU-hours."]}}